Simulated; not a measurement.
{"formula": "C17H13FO2", "space_group": "P-1", "property": "effective masses", "method": {"name": "r²SCAN+rVV10 without spin–orbit coupling or phonons, as the bare bands' conductivity masses, averaged over each edge's carriers at 300 K", "program": "The DFT code and BoltzTraP2 26.3.1"}, "notes": ["A carrier's mass is the harmonic mean over directions.", "The distance to the next band is the least at one k-point, among the states within 0.1 eV of the edge.", "A density-of-states mass gives the effective density of states at 300 K, and can lie under the conductivity mass where a band isn't parabolic.", "Values are capped at 50 mₑ. A heavier mass is only rough, and the interpolation's noise can make it far too light.", "Coordinates of k are in the reciprocal axes of the conventional cell.", "The remaining notes are on the crystal's structure and ground state.", "In a crystal of molecules, the gap in r²SCAN+rVV10 was typically 35 to 45% narrower than by G₀W₀ in our tests."], "structure": {"cell": {"a": 6.564, "b": 7.825, "c": 12.097, "alpha": 84.03, "beta": 80.85, "gamma": 81.72}, "sites": [["C", "2i", 0.0132, 0.4885, 0.2787], ["C", "2i", 0.0428, 0.7501, 0.8361], ["C", "2i", 0.0805, 0.7153, 0.3888], ["C", "2i", 0.0865, 0.3753, 0.1913], ["C", "2i", 0.0889, 0.747, 0.9454], ["C", "2i", 0.1149, 0.8776, 0.7555], ["C", "2i", 0.1189, 0.2799, 0.5528], ["C", "2i", 0.149, 0.604, 0.3019], ["C", "2i", 0.1885, 0.5039, 0.6591], ["C", "2i", 0.2065, 0.8654, 0.9739], ["C", "2i", 0.2298, -0.0012, 0.783], ["C", "2i", 0.254, 0.3895, 0.5776], ["C", "2i", 0.2742, 0.9889, 0.8916], ["C", "2i", 0.2818, 0.3832, 0.1301], ["C", "2i", 0.3479, 0.6072, 0.2373], ["C", "2i", 0.3638, 0.1707, 0.4002], ["C", "2i", 0.412, 0.4993, 0.1526], ["H", "2i", 0.0327, 0.6501, 1.0093], ["H", "2i", 0.0762, 0.8836, 0.6712], ["H", "2i", 0.1444, 0.8999, 0.4643], ["H", "2i", 0.2421, 0.8637, 0.0584], ["H", "2i", 0.2817, 0.1014, 0.7224], ["H", "2i", 0.2956, 0.586, 0.6779], ["H", "2i", 0.3365, 0.2957, 0.0647], ["H", "2i", 0.3679, 0.3018, 0.36], ["H", "2i", 0.3668, 0.0805, 0.3375], ["H", "2i", 0.4121, 0.3818, 0.5341], ["H", "2i", 0.4477, 0.6962, 0.2552], ["H", "2i", 0.4352, 0.4986, 0.8967], ["H", "2i", 0.4969, 0.1337, 0.4457], ["O", "2i", 0.1721, 0.1598, 0.4747], ["O", "2i", 0.2157, 0.8182, 0.4115], ["F", "2i", 0.3846, 0.1081, 0.918]], "relaxed_in": "r²SCAN+rVV10", "starting_structure": "a measured one from the Crystallography Open Database"}, "values": {"electron_mass_mₑ": 6.0, "electron_masses_by_direction_mₑ": {"at 11° from the normal to the ab plane": 3.5, "at 15° from [110]": 6.8, "at 25° from [1−10]": 16}, "electron_density_of_states_mass_mₑ": 5.3, "effective_density_of_conduction_states_at_300_K_per_cm3": 3.1e+20, "conduction_bottom_at": "zone-boundary point k = (0, 0.5, 0.5)", "distance_to_the_next_conduction_band_eV": 0.02, "hole_mass_mₑ": 5.5, "hole_masses_by_direction_mₑ": {"along a": 2.0, "at 4° from the normal to the ab plane": 22, "normal to the ac plane": "over 50"}, "hole_density_of_states_mass_mₑ": 6.5, "effective_density_of_valence_states_at_300_K_per_cm3": 4.2e+20, "valence_top_at": "Γ", "distance_to_the_next_valence_band_eV": 0.03}, "ground_state": {"method": "r²SCAN+rVV10", "program": "dft", "energy_above_hull_meV_per_atom": 211, "magnetic_order": "none"}, "notes_on_the_results": {"notes": ["Holes, whose edge lies at Γ: 2.01 mₑ along a, 21.7 at 4° from the normal to the ab plane and 430 normal to the ac plane, with a harmonic mean of 5.49. Their density-of-states mass, with all bands and valleys, is 6.54 mₑ. At the edge's own wavevector, the next band lies 0.12 eV lower. Among the states within 0.1 eV of the edge, that vertical distance falls to about 0.03 eV."], "on_the_method": {"known_error": "We have no test on crystals of molecules or on bands as narrow as its electrons' and holes', whose masses depend strongly on the functional, and whose real carriers often hop as small polarons."}}, "run_times": {"this_property": ["r²SCAN+rVV10 single point with band energies, 5 runs (66 atoms, 18 k-points): from 15 s (bands at 55 k-points) to 44 s (bands at 320 k-points) on 16 vCPUs (AMD EPYC), summing to 2.8 min.", "BoltzTraP2, band interpolation and Boltzmann transport (66 atoms, 4 bands, 437 irreducible k-points): 4 s on 4 vCPUs (Intel Xeon).", "Together these used 45 vCPU-minutes."]}}